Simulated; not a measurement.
{"property": "capture of carriers at a defect's level", "host": "α-quartz SiO₂", "formula": "SiO2", "space_group": "P3_221", "defect": "an interstitial B", "symbol": "B_i", "level": "(-1/-2)", "series": ["Capture at the levels of B_i in α-quartz SiO₂", "Capture at the (-1/-2) level of B_i in α-quartz SiO₂, alone and with a neighbouring defect", "Capture at the (-1/-2) level of interstitials in α-quartz SiO₂", "Capture at the (-1/-2) level of interstitial B, in several hosts"], "method": "Every value is calculated by DFT, and not measured, in our plane-wave PAW DFT code. Each is under its method's name: the screened hybrid HSE06; DD-r²SCAN, which is r²SCAN with a share of 1/ε∞ = 0.417 of unscreened exact exchange; the middle-range hybrid HISS; or plain r²SCAN, whose gap is too narrow. The cell has 144 sites, on r²SCAN's lattice, with one mean-value k-point and smooth cutoffs centred on 510 eV (HSE06 and HISS) and 540 eV (DD-r²SCAN and r²SCAN). Each charge's start came from a search of many sites, shapes and spins in r²SCAN and HSE06. HSE06 relaxed those starts. To find two states that a downhill path joins, one charge's structure is then given the other charge and relaxed. Each method relaxed both states at those spins, and followed each along the line through the minima, with closed shells kept unpolarised. Lower electronic states were searched for at both minima's structures, and not at the other points. The points take a looser SCF tolerance than the default, which moved a test's energy by under 0.2 meV. Where the carrier leaves its orbital on the defect, the difference of the two curves is extended as a straight line. Levels have Kumagai and Oba's correction (Phys. Rev. B 89, 195205), and count from that method's own band edges. The ions beyond the cell are added, as a second vibration that a point charge displaces, to the relaxation energies, Huang–Rhys factors, light, barriers and cross-sections. Cross-sections follow Alkauskas, Yan and Van de Walle (Phys. Rev. B 90, 075202), on each method's anharmonic curves. All take HSE06's electron–phonon coupling with the bands within 26 meV of the edge, uncorrected for the cell's charge, and a point charge's Sommerfeld factor at HSE06's harmonic mean mass. That analysis is by our own code. There is no spin–orbit coupling, dispersion term, vibrational entropy or narrowing of the gap by vibrations.", "lab_check": {"result": "This kind missed most of the marks that were set before it was compared with measurements. Only its levels passed. The figures are HSE06's, mostly for Si, Ge and GaN, and no gate oxide or silicon nitride was checked.", "levels": "Passed in HSE06 and DD-r²SCAN, and missed in the other two. 55 of 57 were found, and missed by 0.13 eV on average (10% of the gap), and by up to 0.67. DD-r²SCAN's missed by 0.13, HISS's by 0.18 and r²SCAN's by 0.28. Differences within a host missed by 0.14 eV, which is 90% of their mean size, though those over 0.2 eV had the right sign in 93% of pairs. The only three in oxides (Ga₂O₃ and ZnO) were all about 0.4 eV too shallow (34 to 71% of their depth). HSE06's gaps of GaN and AlN are 8% too narrow, and the other hybrids' 5 to 16% too wide. Oxides' gaps may be further off.", "relaxation_energies": "Missed. 20 were too large by 0.17 eV on average (53% of the measured mean), as an offset and not a factor, and the other hybrids' were larger still. In GaN about 0.07 eV of that comes from how the measured ones are defined. Changes within a host were good to 28%, and those over 0.1 eV had the right sign in 96% of pairs. Ten phonon energies were 37% too low, largely as they leave out the ions beyond the cell.", "light": "Missed. All 16 energies were too low, by 0.45 eV on average (17%; DD-r²SCAN's missed by 12% and HISS's by 11%) and by up to 1.3 in ZnO, though changes over 0.2 eV within a host all had the right sign. Ten widths in GaN were within 11% on average, but their order was unreliable.", "cross_sections": "Missed badly. 30 of 44 got a value. The 16 that release under three times their relaxation energy were off by a median factor of 10, and by up to 10⁵. The other 14 were off by a median factor of about 6,000, and by up to 10¹⁰ or more, nearly all too low, as were all 7 at attractive centres.", "barriers": "Missed. The cross-sections' own had a value for only 11, which missed by 0.02 eV on average, or as much as their size. Of the 16 classical barriers on the curves, 8 were under 0.1 eV, and the rest were 0.12 to 2.3 eV. So a high barrier or a small cross-section here doesn't show that the real capture is slow."}, "known_error": "A random sample, of 69 levels of 25 defects, was repeated in HSE06 in a cell about twice as large, at one k-point. In gaps over 2 eV the levels moved by 0.3% of the gap on average, the relaxation energies by 1.5% of their mean and the barriers by 5% of theirs. In narrower gaps those were 1.3%, 7% and 27%, the last mostly in a few cases. Cross-sections typically moved under twofold, but at worst by over 10⁵ (in Ge). By the later, fuller set of those repeats, about one in nine distances between the minima, and one in seven Huang–Rhys factors, moved by 10% or more. Searching 26 crossings in all coordinates changed their barriers by about 20% of their mean, and lowered 5 by over 0.1 eV. In a small cell, VASP's HSE06 repeated 172 sums of the two relaxation energies to 0.3% of their mean in the wider gaps, and to 0.5% in the narrower. In one more it ended in another electronic state, and was 55% higher. A barrier that rests on an extended curve is rough. Searching 47 defects again, with three times the random moves, found a state that was over 0.1 eV lower at 5 of their 154 stable charges (3%), all in oxides.", "definitions": "Q is the mass-weighted distance along the straight line from the higher charge's minimum (x = 0) to the lower's (x = 1). A charge's relaxation energy is its energy at the other's structure above its own minimum. Its phonon energy is from the cell's curvature along Q about that minimum, and its Huang–Rhys factor counts the phonons in its relaxation. A barrier on the curves is the least classical energy at which the two states meet, with the carrier at its band's edge. Tunnelling or a crossing off the line can make a real activation energy far lower, and a repulsive centre's field adds to it. Marcus's is (released − λ)²/4λ, for the mean relaxation energy λ, where the two are within twofold. A capture is inverted if it releases more than the final charge's relaxation energy. Light's energies are vertical ones, between the level and that band's edge. They're given where they lie in the gap and both charges keep the carrier on the defect, and don't show that it glows. A width is at half height, for a Gaussian. It takes one vibration along the line for all those in the cell, and so is narrower than they would give wherever soft and stiff ones both take part. A cross-section is for direct capture by many phonons alone, into one final structure, and is the coefficient over √(3kT/m), with the density-of-states mass. It leaves out capture through excited or hydrogen-like states, other vibrations, Auger capture and light, so a real one can be far larger. The carrier is taken to be in its band, though many oxides trap holes by themselves. A host's atom between the sites, with an empty site beside it, has sometimes just swung aside by about 1 Å, with its bonds whole. A small v is a vacancy.", "notes_with_values_in_HSE06_unless_they_name_another_method": ["Some of these results are doubtful; see the notes after them."], "band_gap_eV": {"HSE06": 7.82, "DD-r²SCAN": 10.58, "HISS": 8.97, "r²SCAN": 6.61}, "level_above_valence_band_eV": {"HSE06": 7.54, "DD-r²SCAN": 9.33, "HISS": 8.37, "r²SCAN": 6.57}, "distance_between_the_minima_u½Å": {"HSE06": 3.5, "DD-r²SCAN": 3.6, "HISS": 3.46, "r²SCAN": 3.58}, "longest_move_of_an_atom_Å": {"HSE06": 0.47, "DD-r²SCAN": 0.49, "HISS": 0.46, "r²SCAN": 0.48}, "part_of_each_relaxation_energy_from_ions_beyond_the_cell_eV": 0.33, "states": [{"charge": -1, "net_spin_μB": 0, "structure_in_HSE06": "One O lies between the sites, with 1 B at 1.31 Å and 1 Si at 1.78 Å. One B lies 0.42 Å from a 2-fold site of O, with 1 O at 1.31 Å and 2 Si at 1.96 to 1.98 Å. Those two atoms are 1.31 Å apart.", "relaxation_energy_eV": {"HSE06": 1.3, "DD-r²SCAN": 1.36, "HISS": 1.34, "r²SCAN": 1.27}, "phonon_energy_meV": {"HSE06": 25, "DD-r²SCAN": 24, "HISS": 25, "r²SCAN": 24}, "Huang_Rhys_factor": {"HSE06": 42.0, "DD-r²SCAN": 44.0, "HISS": 43.0, "r²SCAN": 42.0}}, {"charge": -2, "net_spin_μB": 1, "structure_in_HSE06": "One O lies between the sites, with 1 B at 1.39 Å and 1 Si at 1.69 Å. One B lies 0.46 Å from a 2-fold site of O, with 1 O at 1.39 Å and 2 Si at 1.91 Å. Those two atoms are 1.39 Å apart.", "relaxation_is_a_rough_one_from_an_extended_curve_in": "r²SCAN", "relaxation_energy_eV": {"HSE06": 1.28, "DD-r²SCAN": 1.35, "HISS": 1.34, "r²SCAN": 1.24}, "phonon_energy_meV": {"HSE06": 30, "DD-r²SCAN": 31, "HISS": 31, "r²SCAN": 30}, "Huang_Rhys_factor": {"HSE06": 34.0, "DD-r²SCAN": 36.0, "HISS": 35.0, "r²SCAN": 33.0}}], "electron_capture": {"reaction": "B_i(-1) + e⁻ → B_i(-2)", "centre": "repulsive", "energy_released_eV": {"HSE06": 0.28, "DD-r²SCAN": 1.25, "HISS": 0.61, "r²SCAN": 0.04}, "barrier_on_the_curves_eV": {"DD-r²SCAN": 0.0}, "Marcus's_barrier_eV": {"HSE06": 0.2, "DD-r²SCAN": 0.0, "HISS": 0.1, "r²SCAN": 0.3}, "absorbed_light_that_frees_the_carrier_eV": {"HSE06": 1.58, "DD-r²SCAN": 2.61, "HISS": 1.95, "r²SCAN": 1.3}, "doubts_on_the_cross_section": "A point charge overstates the repulsion of so heavy or weakly screened a carrier.", "direct_multiphonon_cross_section_at_300_K_cm²": {"HSE06": 4.1e-24, "DD-r²SCAN": 1.3e-20, "HISS": 2.4e-22, "r²SCAN": "under 1e-24"}, "its_range_among_the_hybrids_in_decades": 3.5, "in_HSE06": {"coupling_eV_per_u½Å": 0.0046, "coupling_taken_at": "B_i(-2)", "Sommerfeld_factor_at_300_K": 3.5e-05, "coefficient_at_300_K_cm³_per_s": 6.9e-17, "cross_section_cm²": {"150 K": "under 1e-24", "450 K": 1.1e-22}, "its_activation_energy_near_300_K_eV": 0.23}}, "hole_capture": {"reaction": "B_i(-2) + h⁺ → B_i(-1)", "centre": "attractive", "energy_released_eV": {"HSE06": 7.54, "DD-r²SCAN": 9.33, "HISS": 8.37, "r²SCAN": 6.57}, "barrier_on_the_curves_eV": {"HSE06": "over 2.5", "DD-r²SCAN": "over 2.5", "HISS": "over 2.5", "r²SCAN": "over 2.5"}, "Marcus's_barrier_eV": {"HSE06": "over 2.5", "DD-r²SCAN": "over 2.5", "HISS": "over 2.5", "r²SCAN": "over 2.5"}, "emitted_light_eV": {"HSE06": 6.24, "DD-r²SCAN": 7.97, "HISS": 7.02, "r²SCAN": 5.3}, "its_width_at_0_K_eV": {"HSE06": 0.6, "DD-r²SCAN": 0.61, "HISS": 0.61, "r²SCAN": 0.59}, "doubts_on_the_cross_section": "In HSE06 the capture releases over three times its relaxation energy, where one vibration gives far too little, and other routes usually take over. An attractive centre often captures much faster through its hydrogen-like states.", "direct_multiphonon_cross_section_at_300_K_cm²": {"HSE06": "under 1e-24", "DD-r²SCAN": "under 1e-24", "HISS": "under 1e-24", "r²SCAN": "under 1e-24"}, "in_HSE06": {"coupling_eV_per_u½Å": 0.0089, "coupling_taken_at": "B_i(-1)", "Sommerfeld_factor_at_300_K": 130.0}}, "agreement_between_methods": {"the_level_lies": {"in the gap's upper half": "HSE06, DD-r²SCAN, HISS and r²SCAN"}, "the_lower_barrier_on_the_curves_is": {"the electron's": "HSE06, DD-r²SCAN, HISS and r²SCAN"}, "the_electron's_capture_is": {"not inverted": "HSE06, DD-r²SCAN, HISS and r²SCAN"}, "the_hole's_capture_is": {"inverted": "HSE06, DD-r²SCAN, HISS and r²SCAN"}, "range_of_λ_among_the_hybrids_as_percent_of_its_mean": 5}, "atoms_in_HSE06": {"orbital_that_takes_the_carrier": "By Löwdin's projections at x = 0.5 and one k-point, which can make like atoms differ, it has 56% on B1 (mostly p), 13% on O1 (mostly p), 9% on Si3 (mostly p) and 8% on Si2 (mostly p), and 0% on the half of the atoms that is furthest from the defect.", "bonds_and_near_distances_that_change_most_Å_from_-1_to_-2": ["Si1–O1 1.780 → 1.685", "O1–B1 1.308 → 1.394", "Si3–B1 1.984 → 1.912", "Si2–B1 1.962 → 1.907", "Si1–O4 1.726 → 1.780", "Si1–O3 1.666 → 1.698"], "columns": "atom | place at x = 0, in Å from the defect's middle | move to x = 1, in Å | moments at x = 0 and 1, in μB | Bader charges likewise", "nearest_atoms": ["B1 | -0.23 0.40 0.47 | -0.02 -0.06 -0.01 | 0.00 0.41 | -0.30 -0.81", "O1 | 0.23 -0.40 -0.47 | 0.22 -0.29 0.30 | 0.00 0.10 | -1.58 -1.66", "Si1 | 0.16 -1.82 -1.53 | 0.06 0.05 0.09 | 0.00 0.02 | 3.37 3.35", "Si2 | 0.25 2.25 0.04 | -0.07 -0.11 -0.04 | 0.00 0.13 | 3.05 2.97", "Si3 | -1.43 -0.13 1.96 | 0.03 0.03 -0.04 | 0.00 0.13 | 3.05 2.96", "O2 | -0.37 -0.79 -2.69 | 0.07 0.18 0.20 | 0.00 0.01 | -1.67 -1.68", "O3 | 1.78 -2.03 -1.23 | 0.09 -0.10 -0.09 | 0.00 0.00 | -1.67 -1.67", "O4 | 0.13 -3.13 -2.66 | 0.00 0.14 -0.08 | 0.00 0.00 | -1.66 -1.65"]}, "curves_in_HSE06": {"columns": "x | Q in u½Å | the cell's energy in eV above its own minimum, of B_i(-1) | of B_i(-2). Brackets mark a point that the curve leaves out, as one charge's electrons are changing their state there or before it, and a dash one that wasn't obtained.", "points": ["-1.52 | -5.31 | 2.626 | –", "-1.17 | -4.08 | 1.436 | –", "-0.81 | -2.82 | 0.632 | (2.093)", "-0.40 | -1.39 | 0.143 | (1.492)", "0.00 | 0.00 | 0.000 | 0.948", "0.25 | 0.87 | 0.055 | 0.595", "0.50 | 1.75 | 0.226 | 0.291", "0.75 | 2.62 | 0.525 | 0.079", "1.00 | 3.50 | 0.969 | 0.000", "1.34 | 4.68 | 1.836 | 0.168", "1.63 | 5.71 | 2.857 | 0.616", "1.94 | 6.79 | 4.203 | 1.408", "2.26 | 7.91 | 5.926 | 2.603"]}, "host_crystal": {"primitive_cell_Å": ["4.9192 0.0000 0.0000", "-2.4596 4.2602 0.0000", "0.0000 0.0000 5.4160"], "supercell_matrix": [[-2, 1, 0], [-2, -3, 0], [2, 1, 2]], "nearest_image_Å": 13, "means_over_directions_in_r²SCAN": {"optical_permittivity": 2.4, "static_permittivity": 4.5, "mean_longitudinal_optical_phonon_meV": 124}, "masses_of_one_band_and_valley_in_HSE06": {"electron": {"density_of_states": 0.49, "harmonic_mean": 0.49}, "hole": {"density_of_states": 4.2, "harmonic_mean": 3.0}}}, "notes_on_the_results": {"notes_with_values_in_HSE06_unless_they_name_another_method": ["In B_i(-1) the added B has taken a site of O, and the atom between the sites is the O that it ousted.", "This B_i(-2) lies 0.04 eV above the lowest that was found at that charge. The level between the two charges' lowest states is at 7.50 eV from the valence band's edge.", "In B_i(-2) the added B has taken a site of O, and the atom between the sites is the O that it ousted.", "When the lowest B_i(-2) was given a hole, it relaxed to a state 0.30 eV above the lowest B_i(-1).", "A level that involves a strongly relaxed state can depend on the cell. "]}, "run_times": ["HSE06 relaxation and search for lower electronic states in our DFT code, 4 runs (145 atoms): 19 to 23 s each on one H100.", "HSE06 in our DFT code: both charges' relaxations, the points of both curves, and the searches for lower electronic states (145 atoms): 170 s on one H100.", "HSE06 relaxation of the perfect supercell, and band edges in the primitive cell, in our DFT code (144 atoms): 15 s on one H200.", "HSE06 electron–phonon couplings with the band edges in our DFT code (145 atoms): 111 s on one H100.", "DD-r²SCAN in our DFT code: both charges' relaxations, the points of both curves, and the searches for lower electronic states (145 atoms): 178 s on one H100.", "DD-r²SCAN relaxation of the perfect supercell, and band edges in the primitive cell, in our DFT code (144 atoms): 14 s on one H200.", "HISS in our DFT code: both charges' relaxations, the points of both curves, and the searches for lower electronic states (145 atoms): 183 s on one H100.", "HISS relaxation of the perfect supercell, and band edges in the primitive cell, in our DFT code (144 atoms): 24 s on one H200.", "r²SCAN in our DFT code: both charges' relaxations, the points of both curves, and the searches for lower electronic states (145 atoms): 977 s on 32 vCPUs (Intel Xeon).", "r²SCAN relaxation of the perfect supercell, and band edges in the primitive cell, in our DFT code (144 atoms): 10 s on 32 vCPUs (AMD EPYC)."]}